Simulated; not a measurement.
{"formula": "MgNi4Zn", "space_group": "F-43m", "property": "orbital make-up of the electronic states", "method": {"name": "r²SCAN, with Löwdin's projections of the states", "program": "our DFT code", "known_error": "In our tests on 61 crystals, our DFT code and VASP agreed within 0.05 eV on a centre and 1 point on a share nine times in ten, but another choice of orbitals often changes a share by 10 to 60% of itself, and typically moves a centre by 0.1 eV, or by 0.3 for an early metal's d and 0.7 for a metal's p."}, "notes": ["Our DFT code projects the states on free atoms' orbitals, made orthogonal by Löwdin's method, and our own script averages over energy, so counts and shares are approximate.", "A shell's centre is the mean energy of the middle 80% of its filled states, over all its element's atoms, and its marks are the means around their 10% and 90% points. Its count includes its share of the bonds, so a formally empty shell has one too.", "In our tests against measurement (in arXiv:1505.05245 and arXiv:2007.11150), r²SCAN put the d states of Zn and Cd 1.6 to 3.2 eV too high.", "Energies are from the Fermi level, and states are counted down to −12 eV, or −17 for Zn 3d. A shell may have gaps between its marks, so its centre is a mean and needn't be a level. Weight in a distant band can pull a mark far out, and the centre too.", "Densities of states are of both spins, and are converged to about 5%, except beside narrow peaks and in dips. Those at the Fermi level are averaged over about 0.1 eV, so beside a steep edge they take in its tail.", "The rest of the states lies in shells that aren't named, such as most elements' outer s, or in no orbital, as between the atoms. Most metals' empty p shells aren't projected on, so their neighbours' counts and shares take in part of that weight."], "values": {"filled_shells": {"Ni 3d": {"electrons_per_atom": 9.0, "centre_eV": -1.94, "lower_mark_eV": -3.7, "upper_mark_eV": -0.6}, "Zn 3d": {"electrons_per_atom": 10.0, "centre_eV": -7.36, "lower_mark_eV": -7.5, "upper_mark_eV": -7.2}}, "states_at_the_fermi_level_per_eV_per_atom": 0.9, "mean_states_per_eV_per_atom_in_ranges_from_the_fermi_level": {"−1.5 to 0 eV": 1.74, "−0.3 to 0 eV": 1.05, "0 to 0.3 eV": 0.82, "0 to 1.5 eV": 0.51}, "shares_at_the_fermi_level_percent": {"Ni 3d": 81, "the rest": 19}, "states_at_the_fermi_level_per_eV_per_atom_of_its_element": {"Ni 3d": 1.09, "Zn 3d": 0.006}}, "structure": {"cell": {"a": 6.644}, "sites": [["Mg", "4a", 0, 0, 0], ["Ni", "16e", 0.6247, 0.6247, 0.6247], ["Zn", "4c", 0.25, 0.25, 0.25]], "relaxed_in": "r²SCAN", "starting_structure": "a calculated one from the Alexandria database"}, "ground_state": {"method": "r²SCAN", "program": "our DFT code", "energy_above_hull_meV_per_atom": 80, "magnetic_order": "none"}, "notes_on_the_results": {"notes": ["Within 1.5 eV of the Fermi level the density of states, per eV and atom and averaged over about 0.1 eV, is highest (3.56) at −0.85 eV. It stays above half of that from −1.08 to −0.63 eV. Within 1.5 eV of the Fermi level it is lowest (0.32) at +1.05 eV."]}, "run_times": {"this_property": ["Our DFT code, r²SCAN single point with density of states (6 atoms, 9×9×9 k-mesh, 17×17×17 k-mesh for the density of states): 26 s on 4 vCPUs (AMD EPYC)."]}}